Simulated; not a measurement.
{"formula": "In2Se5", "space_group": "C2/m", "property": "surface energy and band edges", "of": {"face": "(3 1 -1)", "terminations": ["Se, with Se at 0.24 Å and Se at 0.57 Å beneath it as cut", "Se, with Se at 0.57 Å beneath it as cut"]}, "method": {"name": "r²SCAN+rVV10 on a slab", "program": "dft"}, "notes": ["The cut isn't flat, but goes round some atoms.", "The cut breaks 3.0 In–Se (2.63 Å) and 3.0 Se–Se (2.70 Å) bonds per nm², for the two new faces together.", "The slab's two sides differ, so its energy and stress are their means, and any pair of numbers is in the order of the terminations.", "The slab is bare and stoichiometric. A learned potential (PET-OMat) chose its cut."], "caution": "Some of these results are doubtful; see the notes after them.", "structure": {"cell": {"a": 12.684, "b": 3.935, "c": 9.192, "beta": 123.75}, "sites": [["In", "4i", 0.3883, 0, 0.6129], ["Se", "2a", 0, 0, 0], ["Se", "4i", 0.1761, 0, 0.6113], ["Se", "4i", 0.4022, 0, 0.0926]], "relaxed_in": "r²SCAN+rVV10", "starting_structure": "a calculated one from the Open Quantum Materials Database", "slab": {"atoms": 42, "thickness_A": 17.2, "surface_cell": {"a": 7.99, "b": 8.66, "gamma": 73.7}}}, "values": {"mean_surface_energy_J_per_m2": null, "ionisation_energy_eV": null, "electron_affinity_eV": null}, "ground_state": {"method": "r²SCAN+rVV10", "program": "dft", "energy_above_hull_meV_per_atom": 55, "magnetic_order": "none"}, "notes_on_the_results": {"notes": ["As cut, the slab has an electric field inside, from a polar cut or from charge that passes between its sides, and it wasn't relaxed. Another termination of this face needn't have one. Such a field tilts a slab's levels, and makes its energy depend on its thickness. So its figures are unreliable, and none is given as a value.", "The remaining notes are on the crystal's structure and ground state.", "Another structure of this formula, one built by analogy with a form of In₂Te₅, in space group Cc, lies 36 meV per atom below the crystal.", "At its size, the gap in r²SCAN+rVV10 is typically 20 to 40% too narrow, by our tests, and can be under half the real one."], "on_the_method": {"known_error": "None applies, since it gives no value."}}, "run_times": {"this_property": ["The learned potential PET-OMat, first guess at the structure, which DFT may not use (7 atoms): 12 s on 4 vCPUs (AMD EPYC).", "The learned potential PET-OMat, screening and relaxations of candidate slabs, 4 runs (at most 128 atoms): from 64 s (1 face) to 4.6 min (14 faces) on 16 vCPUs (AMD EPYC), summing to 9.3 min.", "r²SCAN+rVV10 relaxation in a fixed cell, 6 runs (cell with vacuum): from 22 s (28 atoms, 6 k-points, 8 steps) to 57 s (42 atoms, 10 k-points, 5 steps) on 16 vCPUs (AMD EPYC), summing to 3.7 min.", "r²SCAN+rVV10 single point, 10 runs: from 12 s (28 atoms, 4 k-points, cell with vacuum) to 2.2 min (42 atoms, 49 k-points, cell with vacuum) on 16 vCPUs (AMD EPYC), summing to 6.8 min.", "r²SCAN+rVV10 single point, 5 runs: from 12 s (7 atoms, 81 k-points) to 29 s (28 atoms, 4 k-points, cell with vacuum) on 4 vCPUs (AMD EPYC), summing to 83 s.", "r²SCAN+rVV10 single point with band energies, 3 runs (42 atoms, cell with vacuum): from 70 s (12 k-points, bands at 17 k-points) to 2.1 min (16 k-points, bands at 20 k-points) on 16 vCPUs (AMD EPYC), summing to 4.7 min.", "r²SCAN+rVV10 single point with band energies, 2 runs (7 atoms, bands at 1 k-point): 7 s (54 k-points) and 10 s (108 k-points) on 4 vCPUs (AMD EPYC).", "HSE06 single point with band energies (7 atoms, 108 k-points, bands at 5 k-points): 32 s on 16 vCPUs (AMD EPYC).", "HSE06 single point, 2 runs (28 atoms, 4 k-points, cell with vacuum): 48 to 81 s each on 16 vCPUs (AMD EPYC).", "Together these used 7.4 vCPU-hours.", "These runs were for 4 cuts of its faces together."]}}